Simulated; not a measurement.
{"formula": "Ca(N3)2", "space_group": "Fddd", "property": "infrared spectrum", "method": {"name": "r²SCAN, from the harmonic vibrations at Γ and the Born charges", "program": "dft", "known_error": "In our tests of r²SCAN on 200 measured infrared and Raman lines of 41 crystals, half of the frequencies were within 1.6% and nine in ten within 7%, soft ones worst, but no intensity was compared with a measurement."}, "notes": ["By symmetry, the optical modes are 4Ag + 5B1g + 6B2g + 6B3g, seen in Raman spectra alone; 4B1u + 5B2u + 5B3u, seen in infrared spectra alone; and 4Au, seen in neither.", "Only a few kinds of bond are examined in naming a mode's motion, so it may also stretch others.", "The lines are at their harmonic, transverse frequencies. Stability away from Γ wasn't calculated. Intensities are areas, averaged over directions and for a mole of the formula as it's written. A relative one has the largest as 100, and is null where symmetry forbids the line. Brackets give the direction of the field that is absorbed. Only the main shares of the kinetic energy are given.", "The remaining notes are on the crystal's structure and ground state.", "r²SCAN makes azides too stable beside N₂. So an azide can seem stable though the real one would release energy by giving off N₂.", "The gap in r²SCAN is typically 20 to 30% too narrow, by our tests."], "caution": "The crystal's structure or ground state is in some doubt; see the notes after the results.", "values": {"infrared_active_lines": 14, "strongest_line_cm-1": 2181, "its_intensity_km_per_mol": 2209, "total_intensity_km_per_mol": 4582, "highest_polar_longitudinal_frequency_cm-1": 2258, "lines": [{"frequency_cm-1": 63, "symmetry": "B3u (∥ a)", "relative_intensity": 0, "raman_active": false, "kinetic_energy": "N 99%", "motion": "shifts N₃ groups"}, {"frequency_cm-1": 68, "symmetry": "B1g", "relative_intensity": null, "raman_active": true, "kinetic_energy": "N 100%", "motion": "shifts N₃ groups"}, {"frequency_cm-1": 134, "symmetry": "B2u (∥ b)", "relative_intensity": 0, "raman_active": false, "kinetic_energy": "N 99%", "motion": "shifts N₃ groups"}, {"frequency_cm-1": 163, "symmetry": "B3g", "relative_intensity": null, "raman_active": true, "kinetic_energy": "Ca 68%, N 32%"}, {"frequency_cm-1": 163, "symmetry": "B2g", "relative_intensity": null, "raman_active": true, "kinetic_energy": "Ca 62%, N 38%"}, {"frequency_cm-1": 166, "symmetry": "Ag", "relative_intensity": null, "raman_active": true, "kinetic_energy": "N 100%", "motion": "turns N₃ groups"}, {"frequency_cm-1": 170, "symmetry": "B1g", "relative_intensity": null, "raman_active": true, "kinetic_energy": "N 97%", "motion": "turns N₃ groups"}, {"frequency_cm-1": 178, "symmetry": "B2g", "relative_intensity": null, "raman_active": true, "kinetic_energy": "N 84%, Ca 16%"}, {"frequency_cm-1": 184, "symmetry": "B1u (∥ c)", "relative_intensity": 7, "raman_active": false, "kinetic_energy": "Ca 64%, N 36%"}, {"frequency_cm-1": 193, "symmetry": "B3g", "relative_intensity": null, "raman_active": true, "kinetic_energy": "N 79%, Ca 21%", "motion": "turns N₃ groups"}, {"frequency_cm-1": 199, "symmetry": "B3u (∥ a)", "relative_intensity": 11, "raman_active": false, "kinetic_energy": "N 58%, Ca 42%"}, {"frequency_cm-1": 200, "symmetry": "B2u (∥ b)", "relative_intensity": 7, "raman_active": false, "kinetic_energy": "N 57%, Ca 43%"}, {"frequency_cm-1": 215, "symmetry": "Ag", "relative_intensity": null, "raman_active": true, "kinetic_energy": "N 100%", "motion": "shifts N₃ groups"}, {"frequency_cm-1": 216, "symmetry": "B1g", "relative_intensity": null, "raman_active": true, "kinetic_energy": "Ca 97%"}, {"frequency_cm-1": 216, "symmetry": "B3g", "relative_intensity": null, "raman_active": true, "kinetic_energy": "N 95%", "motion": "shifts N₃ groups"}, {"frequency_cm-1": 221, "symmetry": "B3u (∥ a)", "relative_intensity": 9, "raman_active": false, "kinetic_energy": "N 75%, Ca 25%"}, {"frequency_cm-1": 232, "symmetry": "Au", "relative_intensity": null, "raman_active": false, "kinetic_energy": "N 100%", "motion": "shifts N₃ groups"}, {"frequency_cm-1": 232, "symmetry": "B2g", "relative_intensity": null, "raman_active": true, "kinetic_energy": "N 98%", "motion": "shifts N₃ groups"}, {"frequency_cm-1": 254, "symmetry": "B2u (∥ b)", "relative_intensity": 6, "raman_active": false, "kinetic_energy": "N 76%, Ca 24%", "motion": "turns N₃ groups"}, {"frequency_cm-1": 260, "symmetry": "B2g", "relative_intensity": null, "raman_active": true, "kinetic_energy": "N 81%, Ca 19%"}, {"frequency_cm-1": 263, "symmetry": "B3g", "relative_intensity": null, "raman_active": true, "kinetic_energy": "N 94%", "motion": "shifts N₃ groups"}, {"frequency_cm-1": 266, "symmetry": "B1u (∥ c)", "relative_intensity": 1, "raman_active": false, "kinetic_energy": "N 97%", "motion": "turns N₃ groups"}, {"frequency_cm-1": 309, "symmetry": "Au", "relative_intensity": null, "raman_active": false, "kinetic_energy": "N 100%", "motion": "turns N₃ groups"}, {"frequency_cm-1": 652, "symmetry": "B3u (∥ a)", "relative_intensity": 0, "raman_active": false, "kinetic_energy": "N 100%", "motion": "bends N₃ groups"}, {"frequency_cm-1": 653, "symmetry": "B1g", "relative_intensity": null, "raman_active": true, "kinetic_energy": "N 100%", "motion": "bends N₃ groups"}, {"frequency_cm-1": 653, "symmetry": "B2u (∥ b)", "relative_intensity": 2, "raman_active": false, "kinetic_energy": "N 100%", "motion": "bends N₃ groups"}, {"frequency_cm-1": 657, "symmetry": "B1u (∥ c)", "relative_intensity": 1, "raman_active": false, "kinetic_energy": "N 100%", "motion": "bends N₃ groups"}, {"frequency_cm-1": 669, "symmetry": "Ag", "relative_intensity": null, "raman_active": true, "kinetic_energy": "N 100%", "motion": "bends N₃ groups"}, {"frequency_cm-1": 673, "symmetry": "Au", "relative_intensity": null, "raman_active": false, "kinetic_energy": "N 100%", "motion": "bends N₃ groups"}, {"frequency_cm-1": 673, "symmetry": "B3g", "relative_intensity": null, "raman_active": true, "kinetic_energy": "N 100%", "motion": "bends N₃ groups"}, {"frequency_cm-1": 674, "symmetry": "B2g", "relative_intensity": null, "raman_active": true, "kinetic_energy": "N 100%", "motion": "bends N₃ groups"}, {"frequency_cm-1": 1404, "symmetry": "B1u (∥ c)", "relative_intensity": 0, "raman_active": false, "kinetic_energy": "N 100%", "motion": "stretches N–N symmetrically"}, {"frequency_cm-1": 1404, "symmetry": "Au", "relative_intensity": null, "raman_active": false, "kinetic_energy": "N 100%", "motion": "stretches N–N symmetrically"}, {"frequency_cm-1": 1412, "symmetry": "B1g", "relative_intensity": null, "raman_active": true, "kinetic_energy": "N 100%", "motion": "stretches N–N symmetrically"}, {"frequency_cm-1": 1412, "symmetry": "Ag", "relative_intensity": null, "raman_active": true, "kinetic_energy": "N 100%", "motion": "stretches N–N symmetrically"}, {"frequency_cm-1": 2110, "symmetry": "B3g", "relative_intensity": null, "raman_active": true, "kinetic_energy": "N 100%", "motion": "stretches N–N antisymmetrically"}, {"frequency_cm-1": 2166, "symmetry": "B2g", "relative_intensity": null, "raman_active": true, "kinetic_energy": "N 100%", "motion": "stretches N–N antisymmetrically"}, {"frequency_cm-1": 2181, "symmetry": "B3u (∥ a)", "relative_intensity": 100, "raman_active": false, "kinetic_energy": "N 100%", "motion": "stretches N–N antisymmetrically"}, {"frequency_cm-1": 2190, "symmetry": "B2u (∥ b)", "relative_intensity": 61, "raman_active": false, "kinetic_energy": "N 100%", "motion": "stretches N–N antisymmetrically"}]}, "structure": {"origin_choice": 2, "cell": {"a": 5.909, "b": 11.049, "c": 11.28}, "sites": [["Ca", "8a", 0.125, 0.125, 0.125], ["N", "16g", 0.125, 0.125, 0.4994], ["N", "32h", 0.0261, 0.3065, 0.9986]], "relaxed_in": "r²SCAN", "starting_structure": "a calculated one from the Materials Project"}, "ground_state": {"method": "r²SCAN", "program": "dft", "energy_above_hull_meV_per_atom": 86, "magnetic_order": "none"}, "notes_on_the_results": {"notes": ["The Born charges, as means over directions and each element's atoms, are 2.78 for Ca and −0.46 for N. A line's dipole needn't follow from the mean Born charges, since their principal values run from 2.24 to 3.29 for Ca and from −2.70 to 3.56 for N.", "The remaining notes are on the crystal's structure and ground state.", "Learned potentials relaxed some other structures of this formula and put them higher, and DFT didn't calculate them, so one may still be lower."]}, "run_times": {"this_property": ["r²SCAN DFPT Γ-point phonons, permittivity and Born charges with their ground state (14 atoms, 45 k-points, further k-points of its own for the field's response): 15 s on 16 vCPUs (AMD EPYC)."]}}